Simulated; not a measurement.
{"formula": "VRhIr4", "space_group": "Cmmm", "property": "optical response and colour of a metal", "method": {"name": "r²SCAN", "program": "dft", "known_error": "In our tests on 21 metals, its reflectance near 633 nm missed the measured one by 4 percentage points in the median, but by 19 to 28 in copper, TiN and AuAl₂, and in an earlier test by 38 in VN."}, "notes": ["The spectrum is that of independent particles, without local fields or spin–orbit coupling. The free electrons' damping isn't calculated, but taken as 0.1 eV. The transitions between bands are smeared by 0.1 eV, and their lifetimes, which would smooth peaks and dips, are left out.", "A reflectance is a flat surface's at normal incidence, and the colour is that of its mirror reflection in daylight. They and ε are means over polarisations. The film is free-standing and has that mean ε, and the sunlight is AM1.5G. The sphere is far smaller than the wavelength, and a value for a range is a mean over photon energy.", "The lowest plasmon is taken as the first energy at which ε₁ rises through zero with an ε₂ under 2, or under 5 if that zero is sharp."], "values": {"unscreened_plasma_energy_of_free_electrons_eV": 5.85, "least_unscreened_plasma_energy_over_polarisations_eV": 4.65, "polarisation_of_plasmon_and_onset": "along c", "lowest_plasmon_eV": null, "interband_onset_eV": null, "reflectance_percent": {"450 nm": 73, "550 nm": 71, "633 nm": 72, "650 nm": 72}, "permittivity_at_633_nm": {"ε1": -15, "ε2": 47}, "interband_ε2": {"0.5 eV": 147, "0.75 eV": 119, "1 eV": 75, "1.25 eV": 69, "1.5 eV": 56, "2 eV": 46, "3 eV": 25, "5 eV": 7.7}, "plasmonic_quality_−ε1/ε2_at_633_nm": 0.32, "colour_CIELAB": {"L*": 88, "a*": 0, "b*": -1, "C*": 1}, "sunlight_absorbed_by_an_opaque_piece_percent": 26, "daylight_through_a_10_nm_film_percent": 8, "width_of_hyperbolic_range_eV": 0.0, "absorption_of_a_small_sphere_in_water_um2_per_um3": {"400 to 700 nm": 6.5, "700 to 1350 nm": 2.2}, "mean_interband_ε2_from_800_to_2500_nm": 89}, "structure": {"cell": {"a": 3.811, "b": 11.393, "c": 3.834}, "sites": [["V", "2a", 0, 0, 0], ["Rh", "2c", 0.5, 0, 0.5], ["Ir", "4i", 0, 0.3396, 0], ["Ir", "4j", 0, 0.1662, 0.5]], "relaxed_in": "r²SCAN", "starting_structure": "a calculated one from the Alexandria database"}, "ground_state": {"method": "r²SCAN", "program": "dft", "energy_above_hull_meV_per_atom": 48, "magnetic_order": "none"}, "notes_on_the_results": {"notes": ["The free electrons' plasma energy is 5.85 eV (6.0 along a, 4.7 along b and 6.8 along c). The plasmon is given for light polarised along c, where the crystal conducts best. That polarisation's ε₁ first rises through zero at 10.26 eV, but with an ε₂ of 3.0 that is too damped to count as a plasmon. With such a loss a zero counts only if its width is under a fifth of its energy, and this one's width is 2.52 eV. That polarisation has no plasmon up to 24 eV.", "For light polarised along c, the ε₂ of the transitions between bands is already over 1 at 0.3 eV, the lowest energy that is looked at, so no onset is given.", "At 633 nm, depending on the polarisation, it reflects 70% along a, 74% along b and 72% along c, a contrast of 4 points.", "The absorption of a small sphere of it in water has no strong, clear peak between 0.5 and 5 eV, but rises to 46 μm² per μm³ by 5 eV. The sphere's plasmon needs ε₁ near −3.5 and a small ε₂."]}, "run_times": {"this_property": ["r²SCAN single point with independent-particle optics (6 atoms, 756 k-points, 378-point k-mesh for the optics, 109 bands, k·p interpolation between the k-points): 82 s on 4 vCPUs (AMD EPYC)."]}}